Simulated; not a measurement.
{"formula": "Ti5Ga", "space_group": "P-62m", "property": "Bader charges", "method": {"name": "r²SCAN, with Bader's analysis of the density", "program": "our DFT code", "known_error": "In our tests on over 100 crystals, our DFT code's and VASP's mean charges of an element differed by 0.01 e in the median, and by about 0.3 e at most, in perchlorates, where our DFT code's match a calculation with all the electrons."}, "notes": ["A Bader charge is not an oxidation state: in a salt it's usually smaller, and in an alloy it also counts how the atoms share the space.", "Our own script averages the atoms' charges, and gives any maximum of the density on a bond between two like atoms of a non-metal or metalloid to those atoms.", "Electrons between the atoms, as in an electride, count as an atom's unless the density has a maximum there."], "values": {"mean_charges_e": {"Ti": 0.3, "Ga": -1.48}, "mean_basin_volumes_Å3": {"Ti": 15.6, "Ga": 21.9}}, "structure": {"cell": {"a": 4.998, "c": 4.62}, "sites": [["Ti", "2c", "1/3", "2/3", 0], ["Ti", "3g", 0.3174, 0, 0.5], ["Ga", "1a", 0, 0, 0]], "relaxed_in": "r²SCAN", "starting_structure": "a calculated one from the Open Quantum Materials Database"}, "ground_state": {"method": "r²SCAN", "program": "our DFT code", "energy_above_hull_meV_per_atom": 48, "magnetic_order": "none"}, "run_times": {"this_property": ["Our DFT code, r²SCAN single point with Bader charges (6 atoms, 1,100 k-points): 19 s on 4 vCPUs (AMD EPYC)."]}}